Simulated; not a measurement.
{"formula": "BaLa2O2", "space_group": "I4/mmm", "property": "relaxed structure and formation energy", "method": {"name": "r²SCAN+rVV10", "program": "dft", "known_error": "On compounds with a large volume per atom in our tests, it missed measured formation enthalpies by 0.06 eV per atom and volumes by 1.7% on average. Its competing phases and elements may have used one too. Put on one zero, their energies agreed within 0.13 meV per atom in nine of ten, but about one magnetic run in fifty ended in another state."}, "notes": ["A learned potential took the relaxation's first steps, and DFT finished it. No distortion of lower symmetry was looked for, except any that an order of spins or orbitals brings, so the crystal may be unstable against one.", "The hull is built from a list of measured and predicted phases of these elements, in the same method. Most of those were relaxed by a learned potential and then loosely by DFT, which in a few left the potential's cell as it was.", "The states at the Fermi level are averaged over about 0.1 eV.", "The formation energy is relative to bcc Ba, double hcp La and O₂ molecules.", "Our list of phases has no other structure of this formula, so none was compared.", "Without a U, r²SCAN+rVV10 can turn an insulating oxide or halide with moments into a metal.", "r²SCAN+rVV10 can give a metal moments that are too large, or that the real one lacks, and can choose the wrong order."], "structure": {"cell": {"a": 4.203, "c": 18.884}, "sites": [["Ba", "2a", 0, 0, 0], ["La", "4e", 0, 0, 0.3098], ["O", "4d", 0, 0.5, 0.25]], "relaxed_in": "r²SCAN+rVV10", "before_relaxation": {"source": "a calculated one from the Alexandria database", "space_group": "I4/mmm", "cell": {"a": 4.237, "c": 18.941}, "sites": [["Ba", "2a", 0, 0, 0], ["La", "4e", 0, 0, 0.3087], ["O", "4d", 0, 0.5, 0.25]]}}, "values": {"formation_energy_eV_per_atom": -2.438, "energy_above_hull_meV_per_atom": 66, "cohesive_energy_eV_per_atom": 5.71, "band_gap_eV": 0.0, "states_at_fermi_level_per_eV_per_atom": 0.51, "unenhanced_sommerfeld_coefficient_mJ_per_K2_per_mol_of_atoms": 1.2, "density_g_per_cm3": 4.45, "volume_Å3_per_atom": 33.36, "magnetic_order": "antiferromagnetic", "kind_of_order_is_decided_in_this_method": true, "net_moment_μB_per_formula_unit": 0.0, "dimensions_of_bonding": 3, "is_polar": false, "nearest_neighbours_Å": {"La–O": 2.39, "Ba–Ba": 4.2}, "neighbours": {"Ba": "4 Ba at 4.20 Å and 8 La at 4.66 Å", "La": "4 O at 2.39 Å, 8 La (4 at 3.73 and 4 at 4.20 Å) and 4 Ba at 4.66 Å", "O": "4 La at 2.39 Å"}, "lowest_mixture_of_other_formulas": [{"formula": "LaO", "space_group": "Fm-3m", "share_of_atoms": 0.8, "formation_energy_eV_per_atom": -3.13, "structure_is_from": "the Materials Project"}, {"formula": "Ba", "share_of_atoms": 0.2}], "energy_above_that_mixture_meV_per_atom": 66}, "notes_on_the_results": {"notes": ["The relaxed crystal is itself among the listed phases, one from Alexandria."]}, "run_times": {"relaxation_and_ground_state": ["The learned potential PET-MAD, first guess at the structure, which DFT may not use (5 atoms): 11 s on 4 vCPUs (Intel Xeon).", "r²SCAN+rVV10 single point, 6 runs: from 7 s (5 atoms, 243 k-points, light settings) to 24 s (5 atoms, 576 k-points, spin-polarised) on 4 vCPUs (AMD EPYC), summing to 85 s.", "r²SCAN+rVV10 single point, 3 runs (10 atoms, spin-polarised): from 11 s to 16 s (both of those: 100 k-points, light settings) on 16 vCPUs (AMD EPYC), summing to 40 s.", "r²SCAN+rVV10 relaxation (5 atoms, 243 k-points, spin-polarised, 6 steps): 11 s on 16 vCPUs (AMD EPYC).", "r²SCAN+rVV10 single point (10 atoms, 288 k-points, spin-polarised): 85 s on 16 vCPUs (AMD EPYC).", "r²SCAN+rVV10 single point with band energies (10 atoms, 288 k-points, bands at 100 k-points, spin-polarised): 22 s on 16 vCPUs (AMD EPYC).", "Together these used 49 vCPU-minutes."]}}